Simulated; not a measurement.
{"title": "SiH₄(g) → SiH₃* + H*, at a threefold atom at the trench's edge and the dimer atom that it bears (bare Ga and bare As) on GaAs(001)-β2(2×4)", "sort": "dissociative adsorption", "process": "epitaxy on GaAs from the vapour, or its doping, pretreatment or contamination", "equation": "SiH₄(g) → SiH₃* + H*", "surface": "GaAs(001)-β2(2×4): two As dimers on top and one in a trench. It is clean. The site is a threefold atom at the trench's edge and the dimer atom that it bears (Ga and As), which are bare. In the equation, * marks a group on the surface.", "molecules": ["silane"], "series": [{"series": "dissociative adsorption, as the reaction changes (crystal: GaAs; face: (001)-β2(2×4); cover of the other sites: none; at a threefold atom at the trench's edge and the dimer atom that it bears (bare Ga and bare As))", "what_changes": "the reaction", "here": "SiH₄(g) → SiH₃* + H*"}, {"series": "dissociative adsorption, as the site changes (reaction: SiH₄(g) → SiH₃* + H*; crystal: GaAs; face: (001)-β2(2×4); cover of the other sites: none)", "what_changes": "the site", "here": "at a threefold atom at the trench's edge and the dimer atom that it bears (bare Ga and bare As)"}, {"series": "dissociative adsorption, as the crystal changes (reaction: SiH₄(g) → SiH₃* + H*; face: (001)-β2(2×4); cover of the other sites: none; site: a threefold atom at the trench's edge and the dimer atom that it bears)", "what_changes": "the crystal", "here": "GaAs, at a threefold atom at the trench's edge and the dimer atom that it bears (bare Ga and bare As)"}], "method": {"slab": "The slab has 7 atomic layers, and was built at the bulk's r²SCAN+rVV10 lattice constants. Its lowest two layers are held, as is the underside's ending of H on three dangling bonds in four. The top's reconstruction and cover were chosen, and weren't tested against others. For this record DFT relaxed all but the 56 held atoms of the slab's 124 (Ga₄₄As₅₆H₂₄), in a periodic cell of 15.97 by 15.97 Å at 90° (2.55 nm²) that is 25 Å high.", "dft": "Plane-wave PAW DFT in our DFT code, with a cutoff of 510 eV (around which the plane waves fade out), the single k-point (0.25, 0.25), Gaussian smearing of 0.02 eV and a dipole correction. Each gas is one molecule in a box, at the same cutoff. Structures were converged on r²SCAN+rVV10's own forces, to 0.03 eV/Å unless a doubt says otherwise, by our optimiser, in which a learned potential only chooses the next point. Each energy is then a single point with a search for lower electronic states, magnetic ones included. The values in HSE06-D3(BJ), rev-vdW-DF2, RPBE and ωB97M-V are such single points on r²SCAN+rVV10's structures, and not those methods' own minima or saddles. RPBE has no dispersion term, so can put a state that dispersion binds, as it does a large adsorbed molecule, far too high.", "search": "Paths were searched with the potential PET-MAD (PET-MAD-S 1.6, learned from r²SCAN without spin), with D3(BJ) added. From 2 choices of reacting atoms it relaxed 96 poses with the bonds half made, tried to climb from 14 of them to saddles, and drove the bonds from 10 other starts, and found 22 paths, repeats included. The choices were of these sorts: SiH₃ goes to the Ga atom and H to the As atom; SiH₃ goes to the As atom and H to the Ga atom. 3 of the lowest paths were then tried in DFT. The record gives one that runs downhill from the gas if there is one, and otherwise the lowest, preferring those without side reactions. Each saddle has a negative curvature in DFT, and was followed down on both sides. A lower path, or another reaction altogether, may exist. Any barrier between the gas and the path's start wasn't searched for in DFT.", "zero_point_terms": "They are harmonic, from the vibrations of 11 atoms at and around the reacting bonds, with all the others held. Each is for r²SCAN+rVV10's own states, and needn't suit a method whose value is between others.", "warnings": "The optimiser's points go through the program's interface for dynamics, which can warn of a trajectory's energy whenever the search jumps to an unrelated structure. A real change of electronic state at a given structure shows against its single point, and is then listed as a doubt."}, "known_errors": ["This sort of step missed our check against measurements. Against 3 measured activation energies of hydrides' and HCl's sticking on Si(001) and Ge(001), with zero-point terms added and the lowest of our mechanisms for each, r²SCAN+rVV10 was off by 0.33 eV on average (98% of their mean size), and too low in each. On the same structures the error was 0.26 eV (77%) in HSE06-D3(BJ), 0.21 eV (62%) in rev-vdW-DF2, 0.19 eV (57%) in RPBE. An apparent activation energy of sticking is only a rough measure of the saddle's energy from the gas.", "In 94 random steps of this kind, a second search with two to four times the tries found a path more than 0.1 eV lower, or one with no barrier, in 6, where barriers averaged 1.0 eV. Six slower ones hadn't ended, and neither search can find a mechanism that wasn't among its routes.", "On our structures, mostly of non-metals, VASP's single points repeated 133 of r²SCAN+rVV10's barriers to 0.008 eV on average (1% of their mean size), and 159 reaction energies to 0.012 eV (1%). A finer k-mesh moved such values by under 0.01 eV on average (under 1%), and by 0.17 eV at most.", "Energies are electronic ones, extrapolated to no smearing, with no zero-point, thermal or entropy terms and no spin–orbit coupling. They hold for this slab and coverage, and the slab's size wasn't varied for this case."], "reacting_bonds": {"site_and_mechanism": "SiH₃ goes to the As atom and H to the Ga atom", "bonds_to_form": ["Si125–As4", "H126–Ga14"], "bonds_to_break": ["Si125–H126"]}, "outcome": "One saddle was found on the path.", "values": [{"quantity": "barrier", "definition": "The energy of the saddle less that of the path's start.", "eV": {"r²SCAN+rVV10": 1.04, "HSE06-D3(BJ)": 1.06, "rev-vdW-DF2": 1.12, "RPBE": 1.06, "ωB97M-V": 1.24}, "agreement": "The slab's 4 methods with dispersion span 0.20 eV, or 19% of r²SCAN+rVV10's value.", "zero_point_term_to_add_eV": {"r²SCAN+rVV10": -0.02}}, {"quantity": "saddle's energy from the gas", "definition": "The energy of the saddle less that of the reactants apart. It's negative where the saddle lies below the gas's level.", "eV": {"r²SCAN+rVV10": 0.69, "HSE06-D3(BJ)": 0.6, "rev-vdW-DF2": 0.83, "RPBE": 1.18, "ωB97M-V": 0.85}, "agreement": "The slab's 4 methods with dispersion agree on the sign, and span 0.25 eV, or 36% of r²SCAN+rVV10's value. RPBE, without dispersion, has the same sign as r²SCAN+rVV10.", "zero_point_term_to_add_eV": {"r²SCAN+rVV10": 0.01}}, {"quantity": "reverse barrier", "definition": "The energy of the saddle less that of the path's end.", "eV": {"r²SCAN+rVV10": 1.4, "HSE06-D3(BJ)": 1.45, "rev-vdW-DF2": 1.31, "RPBE": 1.29, "ωB97M-V": 1.62}, "agreement": "The slab's 4 methods with dispersion span 0.31 eV, or 22% of r²SCAN+rVV10's value.", "zero_point_term_to_add_eV": {"r²SCAN+rVV10": -0.02}}, {"quantity": "largest rise", "definition": "Each method's own largest rise from one state to a later one, between the reactants and the products, among the states that it calculated. In r²SCAN+rVV10 it's from the path's start to the saddle.", "eV": {"r²SCAN+rVV10": 1.04, "HSE06-D3(BJ)": 1.06, "rev-vdW-DF2": 1.12, "RPBE": 1.18, "ωB97M-V": 1.24}, "agreement": "The slab's 4 methods with dispersion span 0.20 eV, or 19% of r²SCAN+rVV10's value.", "zero_point_term_to_add_eV": {"r²SCAN+rVV10": -0.02}}, {"quantity": "adsorption energy", "definition": "The energy of the path's start less that of the reactants apart. It's negative where the gas binds, before it reacts. Only places near the reacting sites were searched.", "eV": {"r²SCAN+rVV10": -0.34, "HSE06-D3(BJ)": -0.47, "rev-vdW-DF2": -0.29, "RPBE": 0.12, "ωB97M-V": -0.39}, "agreement": "The slab's 4 methods with dispersion agree on the sign, and span 0.18 eV, or 53% of r²SCAN+rVV10's value. RPBE, without dispersion, has the opposite sign to r²SCAN+rVV10.", "zero_point_term_to_add_eV": {"r²SCAN+rVV10": 0.03}}, {"quantity": "reaction energy", "definition": "The energy of the path's end less that of the reactants apart. It's negative where the step releases energy. The product is the minimum in which this path ends, and may not be the lowest.", "eV": {"r²SCAN+rVV10": -0.7, "HSE06-D3(BJ)": -0.86, "rev-vdW-DF2": -0.48, "RPBE": -0.12, "ωB97M-V": -0.77}, "agreement": "The slab's 4 methods with dispersion agree on the sign, and span 0.38 eV, or 54% of r²SCAN+rVV10's value. RPBE, without dispersion, has the same sign as r²SCAN+rVV10.", "zero_point_term_to_add_eV": {"r²SCAN+rVV10": 0.03}}], "rate_constants": {"about": "log₁₀ of rates in s⁻¹ over one saddle at one site, by harmonic transition-state theory. Each takes its method's energies, and r²SCAN+rVV10's quantum vibrations of the atoms that the zero-point terms cover, with those under 50 cm⁻¹ raised to that. The spread is that of the methods with dispersion. It isn't the whole error, since tunnelling, other paths, anharmonic motion and the other atoms' entropy are left out. None is given where a barrier is too low for the theory, or from a molecule that the method binds by under 3kT. They haven't been checked against measurements, and aren't rates of growth or etching.", "tables": [{"of": "From the gas over the saddle. It's for a free site and an ideal gas at 1 Torr, and holds while adsorbed molecules mostly desorb again. None is given where they would mostly fill the site.", "rates": [{"celsius": 400, "log10_per_second": {"r²SCAN+rVV10": -2.7, "HSE06-D3(BJ)": -1.9, "rev-vdW-DF2": -3.7, "RPBE": -6.3, "ωB97M-V": -3.9}, "spread_in_decades": 2.0}, {"celsius": 550, "log10_per_second": {"r²SCAN+rVV10": -1.6, "HSE06-D3(BJ)": -1.0, "rev-vdW-DF2": -2.4, "RPBE": -4.6, "ωB97M-V": -2.6}, "spread_in_decades": 1.6}, {"celsius": 700, "log10_per_second": {"r²SCAN+rVV10": -0.9, "HSE06-D3(BJ)": -0.3, "rev-vdW-DF2": -1.5, "RPBE": -3.4, "ωB97M-V": -1.7}, "spread_in_decades": 1.4}]}, {"of": "From the path's start over the saddle. The molecule can desorb instead, so this doesn't rank gases by how readily they react.", "rates": [{"celsius": 400, "log10_per_second": {"r²SCAN+rVV10": 4.0, "HSE06-D3(BJ)": 3.8, "rev-vdW-DF2": 3.4, "RPBE": null, "ωB97M-V": 2.5}, "spread_in_decades": 1.5}, {"celsius": 550, "log10_per_second": {"r²SCAN+rVV10": 5.4, "HSE06-D3(BJ)": 5.2, "rev-vdW-DF2": 4.9, "RPBE": null, "ωB97M-V": 4.1}, "spread_in_decades": 1.3}, {"celsius": 700, "log10_per_second": {"r²SCAN+rVV10": 6.3, "HSE06-D3(BJ)": 6.2, "rev-vdW-DF2": 5.9, "RPBE": null, "ωB97M-V": 5.3}, "spread_in_decades": 1.0}]}, {"of": "Backwards from the path's end over the saddle.", "rates": [{"celsius": 400, "log10_per_second": {"r²SCAN+rVV10": 2.2, "HSE06-D3(BJ)": 1.8, "rev-vdW-DF2": 2.9, "RPBE": 3.0, "ωB97M-V": 0.5}, "spread_in_decades": 2.4}, {"celsius": 550, "log10_per_second": {"r²SCAN+rVV10": 4.1, "HSE06-D3(BJ)": 3.7, "rev-vdW-DF2": 4.6, "RPBE": 4.7, "ωB97M-V": 2.7}, "spread_in_decades": 1.9}, {"celsius": 700, "log10_per_second": {"r²SCAN+rVV10": 5.4, "HSE06-D3(BJ)": 5.1, "rev-vdW-DF2": 5.9, "RPBE": 5.9, "ωB97M-V": 4.2}, "spread_in_decades": 1.7}]}]}, "states": {"about": "All of these are r²SCAN+rVV10's, unless a key names another method. An atom's number is its place in the cell, and a bonded neighbour is any atom within about 1.3 times the sum of the covalent radii, which at a saddle can be a mere contact. Energies count from the surface before the step, with any arriving gas far away. An imaginary wavenumber is from DFT's curvature along a direction that the optimiser's model gave, so its size is a lower limit. Stiff vibrations are the harmonic ones above 1300 cm⁻¹, of the atoms around the reacting bonds alone. Bader's charges are left out where their basins were doubtful, and on a slab with covalent bonds between like atoms, where their signs can mislead. Löwdin's are on another scale, and are too positive by the electrons that their orbitals miss, as their mean shows. A slab's gap and edges are those of the whole thin slab at its k-points, surface states and underside included, so they aren't the material's own. Those points omit Γ, so they can overstate even the slab's gap, and serve only to compare states. Where a molecule has no bound empty level, its LUMO is a state of its box. The dipole is the whole cell's, and is positive where its positive end is on top.", "in_order": [{"state": "the surface before the step", "is": "a minimum", "bonded_neighbours_Å": {"As4": "Ga14 2.39, Ga13 2.52, As6 2.51", "Ga14": "As4 2.39, As31 2.41, As27 2.46"}, "loewdin_charges_e": {"As4": -0.03, "Ga14": 0.23, "mean of all atoms": 0.03}, "gap_eV": {"r²SCAN+rVV10": 1.57, "HSE06-D3(BJ)": 2.01}, "band_edges_from_the_vacuum_eV": {"r²SCAN+rVV10": {"highest_filled": -5.35, "lowest_empty": -3.77}, "HSE06-D3(BJ)": {"highest_filled": -5.56, "lowest_empty": -3.55}}, "dipole_e_Å": -0.84}, {"state": "the arriving gas", "is": "a molecule of SiH₄", "lengths_Å": {"Si125–H126": 1.48}, "stiff_vibrations_per_cm": [2237, 2242, 2243, 2244], "bonded_neighbours_Å": {"Si125": "H128 1.48, H127 1.48, H126 1.48, H129 1.48", "H126": "Si125 1.48"}, "loewdin_charges_e": {"Si125": 0.56, "H126": -0.08, "mean of all atoms": 0.05}, "homo_lumo_gap_eV": {"r²SCAN+rVV10": 8.81, "HSE06-D3(BJ)": 9.0}}, {"state": "the path's start", "is": "a minimum", "energy_eV": -0.34, "lengths_Å": {"Si125–As4": 4.11, "H126–Ga14": 2.22, "Si125–H126": 1.51}, "stiff_vibrations_per_cm": [2082, 2235, 2250, 2258], "bonded_neighbours_Å": {"As4": "Ga14 2.40, Ga13 2.52, As6 2.51", "Ga14": "As4 2.40, As31 2.42, As27 2.47", "Si125": "H129 1.48, H128 1.48, H127 1.48, H126 1.51", "H126": "Si125 1.51"}, "loewdin_charges_e": {"As4": -0.05, "Ga14": 0.2, "Si125": 0.6, "H126": -0.1, "mean of all atoms": 0.03}, "gap_eV": {"r²SCAN+rVV10": 1.59, "HSE06-D3(BJ)": 2.03}, "dipole_e_Å": -0.72}, {"state": "the saddle", "is": "a saddle", "energy_eV": 0.69, "lengths_Å": {"Si125–As4": 2.67, "H126–Ga14": 1.69, "Si125–H126": 1.76}, "angles_deg": {"H126–Si125–As4": 79, "Si125–H126–Ga14": 119}, "imaginary_wavenumber_per_cm": 375, "stiff_vibrations_per_cm": [1584, 2140, 2166, 2237], "bonded_neighbours_Å": {"As4": "Ga14 2.43, Ga13 2.51, As6 2.50, Si125 2.67", "Ga14": "H126 1.69, As31 2.42, As4 2.43, As27 2.47, Si125 2.97", "Si125": "H128 1.48, H127 1.49, H129 1.49, H126 1.76, As4 2.67, Ga14 2.97", "H126": "Ga14 1.69, Si125 1.76"}, "loewdin_charges_e": {"As4": -0.08, "Ga14": 0.18, "Si125": 0.62, "H126": -0.1, "mean of all atoms": 0.03}, "gap_eV": {"r²SCAN+rVV10": 1.52, "HSE06-D3(BJ)": 1.95}, "dipole_e_Å": -0.76}, {"state": "the path's end", "is": "a minimum", "energy_eV": -0.7, "lengths_Å": {"Si125–As4": 2.34, "H126–Ga14": 1.55, "Si125–H126": 4.11}, "stiff_vibrations_per_cm": [1949, 2218, 2237, 2244], "bonded_neighbours_Å": {"As4": "Si125 2.34, As6 2.49, Ga14 2.49, Ga13 2.50", "Ga14": "H126 1.55, As31 2.45, As4 2.49, As27 2.50", "Si125": "H129 1.48, H127 1.48, H128 1.48, As4 2.34", "H126": "Ga14 1.55"}, "loewdin_charges_e": {"As4": 0.04, "Ga14": 0.13, "Si125": 0.52, "H126": -0.07, "mean of all atoms": 0.03}, "gap_eV": {"r²SCAN+rVV10": 1.56, "HSE06-D3(BJ)": 2.0}, "dipole_e_Å": -0.57}]}, "structures": {"about": "Positions in Å of the reacting groups and the atoms that hold them, with the vacuum along +z. The slab is periodic in its plane, so two bonded atoms may be printed a cell apart. The minima and saddles are r²SCAN+rVV10's.", "the path's start": "As4 8.05 6.72 15.61; As6 8.04 9.23 15.62; Ga13 6.10 6.19 14.11; Ga14 9.56 6.14 13.83; As27 10.08 3.98 12.76; As31 10.13 8.00 12.40; Si125 12.15 6.83 15.89; H126 11.60 6.09 14.71; H127 11.75 8.25 15.76; H128 11.55 6.23 17.10; H129 13.62 6.67 15.88", "the saddle": "As4 7.96 6.76 15.43; As6 8.02 9.25 15.61; Ga13 5.93 6.16 14.08; Ga14 9.74 6.14 13.89; As27 10.08 3.97 12.76; As31 10.17 8.01 12.42; Si125 10.11 6.06 16.84; H126 10.79 6.15 15.22; H127 9.42 6.73 17.98; H128 9.90 4.60 16.84; H129 11.54 6.39 17.13", "the path's end": "As4 8.03 6.81 15.23; As6 8.03 9.28 15.59; Ga13 5.94 6.17 14.02; Ga14 10.14 6.12 14.09; As27 10.08 4.00 12.77; As31 10.15 7.94 12.45; Si125 7.99 6.09 17.46; H126 11.34 6.12 15.07; H127 6.75 6.58 18.11; H128 8.01 4.61 17.43; H129 9.19 6.61 18.15"}, "run_times": ["relaxations with the learned potential PET-MAD and D3(BJ) (124 atoms): 31 s on 8 vCPUs (AMD EPYC).", "search for the step's paths with the learned potential PET-MAD and D3(BJ) (129 atoms): 746 s on 16 vCPUs (Intel Xeon).", "r²SCAN+rVV10 relaxation in our DFT code, with the learned potential PET-MAD choosing the steps, 3 runs (124 to 129 atoms): 70 to 128 s each on 16 vCPUs (AMD EPYC, Intel Xeon).", "r²SCAN+rVV10 single point in our DFT code, with a search for lower electronic states, 6 runs (124 to 129 atoms): 183 to 809 s each on 16 vCPUs (AMD EPYC, Intel Xeon).", "r²SCAN+rVV10 relaxation of a molecule in our DFT code, with the learned potential PET-MAD choosing the steps (5 atoms): 19 s on 8 vCPUs (AMD EPYC).", "r²SCAN+rVV10 single point of a molecule in our DFT code, with a search for lower electronic states (5 atoms): 20 s on 8 vCPUs (AMD EPYC).", "r²SCAN+rVV10 search for saddles and their ends in our DFT code, with the learned potential PET-MAD choosing the steps (129 atoms): 1,263 s on 16 vCPUs (AMD EPYC).", "rev-vdW-DF2 single point of a molecule in our DFT code, with a search for lower electronic states (5 atoms): 10 s on 8 vCPUs (AMD EPYC).", "RPBE single point of a molecule in our DFT code, with a search for lower electronic states (5 atoms): 6 s on 8 vCPUs (AMD EPYC).", "HSE06-D3(BJ) single point of a molecule in our DFT code, with a search for lower electronic states (5 atoms): 15 s on 8 vCPUs (AMD EPYC).", "ωB97M-V single point of a molecule in our DFT code, with a search for lower electronic states (5 atoms): 37 s on 8 vCPUs (AMD EPYC).", "rev-vdW-DF2 single point in our DFT code, with a search for lower electronic states (124 atoms): 120 s on 16 vCPUs (AMD EPYC).", "RPBE single point in our DFT code, with a search for lower electronic states (124 atoms): 113 s on 16 vCPUs (AMD EPYC).", "HSE06-D3(BJ) single point in our DFT code, with a search for lower electronic states (124 atoms): 36 s on one H200.", "ωB97M-V single point in our DFT code, with a search for lower electronic states (124 atoms): 102 s on one H100.", "rev-vdW-DF2 single points on 3 structures in our DFT code, with a search for lower electronic states (129 atoms): 394 s on 16 vCPUs (AMD EPYC).", "RPBE single points on 3 structures in our DFT code, with a search for lower electronic states (129 atoms): 649 s on 16 vCPUs (AMD EPYC).", "a run of our DFT code that needed more memory, 2 runs (129 atoms): 2,438 to 3,559 s each on 16 vCPUs (Intel Xeon).", "HSE06-D3(BJ) single points on 3 structures in our DFT code, with a search for lower electronic states (129 atoms): 112 s on one H100.", "ωB97M-V single points on 3 structures in our DFT code, with a search for lower electronic states (129 atoms): 317 s on one H100.", "r²SCAN+rVV10 force constants by finite differences in our DFT code, 4 runs (124 to 129 atoms): 3,663 to 5,557 s each on 16 vCPUs (Intel Xeon).", "r²SCAN+rVV10 force constants by finite differences in our DFT code (5 atoms): 48 s on 8 vCPUs (AMD EPYC)."]}